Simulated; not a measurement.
{"formula": "Cd3BeSe4", "space_group": "P-43m", "property": "Seebeck coefficient against doping and temperature", "of": {"carriers": "electrons"}, "method": {"name": "Boltzmann equation at a constant relaxation time, on HSE06's bands with spin–orbit coupling, as our own script fitted them to its levels and r²SCAN's", "program": "The DFT code and BoltzTraP2 26.3.1", "known_error": "In our only tests with gaps over 1 eV in r²SCAN, on three oxides and TiCoSb, whose gaps reach 2.2 eV, it fell short of all 14 measured coefficients, typically by a third."}, "notes": ["BoltzTraP2 interpolated the bands from 80 k-points that symmetry leaves distinct, and misses further points near the edges by about 1 meV.", "Each mass is that of one parabolic band with as many electrons and the same conductivity or Seebeck coefficient.", "While one sign of carrier conducts, the coefficient depends on how the relaxation time changes with energy, and not on its length. The second set of values has scattering in proportion to the density of states, which in doped crystals missed measurements by more, nearly always falling short, and sometimes had the wrong sign.", "The highest power factor is sought among the dopings of 10¹⁷ to 10²¹ per cm³ that give the coefficient the carriers' own sign, and leave the Fermi level within 0.5 eV of the gap.", "Doping only moves the Fermi level in the static crystal's bands, which is crude at 10²¹ per cm³. Phonon drag and polarons are left out, and whether the crystal can be so doped or so heated isn't calculated.", "The remaining notes are on the crystal's structure and ground state.", "The gap in r²SCAN+rVV10 is typically 20 to 30% too narrow, by our tests."], "caution": "Some of these results are doubtful; see the notes after them.", "values": {"net_doping_per_cm3": [1e+18, 1e+19, 1e+20, 1e+21], "seebeck_coefficient_microvolt_per_K": {"300 K": [-251, -92, -24, null], "600 K": [-340, -159, -48, null], "900 K": [-396, -207, -71, null]}, "seebeck_coefficient_with_scattering_by_density_of_states_microvolt_per_K": {"300 K": [-203, -59, -8, null], "600 K": [-287, -112, -17, null], "900 K": [-338, -153, -28, null]}, "conductivity_over_relaxation_time_1e18_per_ohm_m_s": {"300 K": [0.18, 1.7, 13, null], "600 K": [0.17, 1.6, 13, null], "900 K": [0.16, 1.6, 12, null]}, "fermi_level_above_the_conduction_band_bottom_eV": {"300 K": [0.0, 0.1, 0.44, null], "600 K": [-0.07, 0.08, 0.43, null], "900 K": [-0.16, 0.04, 0.42, null]}, "conductivity_mass_in_electron_masses": {"300 K": [0.15, 0.16, 0.22, null], "600 K": [0.16, 0.17, 0.22, null], "900 K": [0.17, 0.18, 0.23, null]}, "seebeck_mass_in_electron_masses": {"300 K": [0.15, 0.15, 0.17, null], "600 K": [0.15, 0.15, 0.17, null], "900 K": [0.16, 0.16, 0.18, null]}, "highest_power_factor_over_relaxation_time_1e10_W_per_m_K2_s": {"300 K": 1.5, "600 K": 4.2, "900 K": 7.6}, "doping_at_that_power_factor_per_cm3": {"300 K": 5e+18, "600 K": 1e+19, "900 K": 3e+19}, "seebeck_coefficient_at_that_power_factor_microvolt_per_K": {"300 K": -134, "600 K": -134, "900 K": -137}, "gap_of_these_bands_eV": 1.99}, "structure": {"cell": {"a": 5.855}, "sites": [["Cd", "3c", 0, 0.5, 0.5], ["Be", "1a", 0, 0, 0], ["Se", "4e", 0.2238, 0.2238, 0.2238]], "relaxed_in": "r²SCAN+rVV10", "starting_structure": "a calculated one from the Alexandria database"}, "ground_state": {"method": "r²SCAN+rVV10", "program": "dft", "energy_above_hull_meV_per_atom": 37, "magnetic_order": "none"}, "notes_on_the_results": {"notes": ["The bands are r²SCAN's, corrected by a fit to HSE06's own levels at 34 k-points. Near the edges the fit misses a point that is left out of it by about 2 meV, on average.", "The bands have a gap of 1.99 eV, against a gap of 1.56 eV in r²SCAN with spin–orbit coupling.", "Within 0.3 eV of their bottom, the conduction bands have minima at Γ (one valley).", "A null Seebeck coefficient at one doping is where the Fermi level would lie over 0.5 eV beyond the gap, which wasn't calculated."]}, "run_times": {"this_property": ["r²SCAN single point, 2 runs (8 atoms): 6 s (54 k-points) and 11 s (256 k-points) on 4 vCPUs (AMD EPYC).", "r²SCAN single point with band energies, 2 runs (8 atoms, 54 k-points): 7 s (bands at 6 k-points) and 8 s (bands at 19 k-points) on 4 vCPUs (AMD EPYC).", "r²SCAN+SOC single point with band energies, 3 runs (8 atoms, 54 k-points): from 10 s (bands at 19 k-points) to 23 s (bands at 69 k-points) on 16 vCPUs (AMD EPYC), summing to 43 s.", "r²SCAN+SOC single point with band energies, 2 runs (8 atoms, 54 k-points): 14 s (bands at 2 k-points) and 16 s (bands at 4 k-points) on 4 vCPUs (AMD EPYC).", "Gaussian-process model of a hybrid's correction to the bands, 3 runs: 1 s each on 4 vCPUs (AMD EPYC), summing to 3 s.", "HSE06+SOC single point with band energies, 2 runs (8 atoms, 3×3×3 k-mesh, light settings): 1.7 min (bands at 12 k-points) and 3.1 min (bands at 18 k-points) on 16 vCPUs (AMD EPYC).", "BoltzTraP2, band interpolation and Boltzmann transport (8 atoms, 12 bands, 80 irreducible k-points): 7 s on 4 vCPUs (AMD EPYC).", "BoltzTraP2, band interpolation and search for valleys (8 atoms, 12 bands, 80 irreducible k-points): 5 s on 4 vCPUs (AMD EPYC).", "Together these used 93 vCPU-minutes."]}}